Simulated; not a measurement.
{"formula": "Ba5Au2O8", "space_group": "I4/mmm", "property": "shifts of the vibrations at Γ with pressure", "method": {"name": "harmonic modes at Γ, from force constants by perturbation theory in r²SCAN, in cells with 2% less and more volume, with the shape and atoms relaxed", "program": "The DFT code, with our own scripts for the modes and their slopes", "known_error": "In our tests on 14 insulators without moments, half of 62 measured slopes, all under 10 cm⁻¹ per GPa, were met within 0.4, and nine in ten within 1.1."}, "notes": ["A Grüneisen parameter is −d ln ν/d ln V, and a slope is that times the frequency over the bulk modulus, both at zero pressure and 0 K.", "In our tests, two codes' Grüneisen parameters differed by up to 0.15 for lines above 170 cm⁻¹, and mostly by up to 0.4 for those from 90 to 150, and none under 90 was compared. For a line near 90 cm⁻¹ that pressure softens fast, they were −5.9 and −4.4.", "Polar modes are taken at their transverse frequencies.", "The values leave out spin–orbit coupling.", "The remaining notes are on the crystal's structure and ground state.", "In our tests on compounds of Rh, Ir, Pd, Pt or Au with oxygen or a halogen, the gap in r²SCAN was typically 30 to 50% narrower than HSE06's, which may itself be too wide."], "values": {"highest_mode_slope_cm-1_per_GPa": 5.3, "highest_mode_gruneisen_parameter": 0.85, "least_gruneisen_parameter_of_modes_from_50_cm-1": -0.1, "modes": [{"frequency_cm-1": 61, "symmetry": "B1u", "allowed_in": "neither Raman nor infrared", "gruneisen_parameter": 4.6, "slope_cm-1_per_GPa": 3.1, "kinetic_energy_and_motion": "Ba 98%"}, {"frequency_cm-1": 63, "symmetry": "A2u", "allowed_in": "infrared", "gruneisen_parameter": 5.6, "slope_cm-1_per_GPa": 4.0, "kinetic_energy_and_motion": "Ba 94%"}, {"frequency_cm-1": 66, "symmetry": "A2g", "allowed_in": "neither Raman nor infrared", "gruneisen_parameter": 4.5, "slope_cm-1_per_GPa": 3.3, "kinetic_energy_and_motion": "Ba 98%"}, {"frequency_cm-1": 68, "symmetry": "Eu", "allowed_in": "infrared", "gruneisen_parameter": 4.2, "slope_cm-1_per_GPa": 3.2, "kinetic_energy_and_motion": "Ba 83%"}, {"frequency_cm-1": 73, "symmetry": "B1g", "allowed_in": "Raman", "gruneisen_parameter": -0.1, "slope_cm-1_per_GPa": -0.1, "kinetic_energy_and_motion": "Au 62%, Ba 33%; shifts AuO₄ groups"}, {"frequency_cm-1": 89, "symmetry": "B2g", "allowed_in": "Raman", "gruneisen_parameter": 1.6, "slope_cm-1_per_GPa": 1.7, "kinetic_energy_and_motion": "Ba 100%"}, {"frequency_cm-1": 99, "symmetry": "A2u", "allowed_in": "infrared", "gruneisen_parameter": 2.2, "slope_cm-1_per_GPa": 2.4, "kinetic_energy_and_motion": "Au 51%, Ba 47%"}, {"frequency_cm-1": 100, "symmetry": "Eg", "allowed_in": "Raman", "gruneisen_parameter": 0.8, "slope_cm-1_per_GPa": 1.0, "kinetic_energy_and_motion": "Au 74%; shifts AuO₄ groups"}, {"frequency_cm-1": 119, "symmetry": "A1g", "allowed_in": "Raman", "gruneisen_parameter": 0.8, "slope_cm-1_per_GPa": 1.0, "kinetic_energy_and_motion": "Ba 100%"}, {"frequency_cm-1": 119, "symmetry": "B1g", "allowed_in": "Raman", "gruneisen_parameter": 2.3, "slope_cm-1_per_GPa": 3.0, "kinetic_energy_and_motion": "Ba 67%, Au 32%"}, {"frequency_cm-1": 124, "symmetry": "Eu", "allowed_in": "infrared", "gruneisen_parameter": 1.5, "slope_cm-1_per_GPa": 2.1, "kinetic_energy_and_motion": "Ba 62%, Au 31%"}, {"frequency_cm-1": 140, "symmetry": "Eg", "allowed_in": "Raman", "gruneisen_parameter": 1.9, "slope_cm-1_per_GPa": 2.9, "kinetic_energy_and_motion": "Ba 81%"}, {"frequency_cm-1": 143, "symmetry": "Eu", "allowed_in": "infrared", "gruneisen_parameter": 1.9, "slope_cm-1_per_GPa": 3.0, "kinetic_energy_and_motion": "Ba 95%"}, {"frequency_cm-1": 216, "symmetry": "Eg", "allowed_in": "Raman", "gruneisen_parameter": 2.28, "slope_cm-1_per_GPa": 5.5, "kinetic_energy_and_motion": "O 93%; turns AuO₄ groups"}, {"frequency_cm-1": 232, "symmetry": "A2g", "allowed_in": "neither Raman nor infrared", "gruneisen_parameter": 2.62, "slope_cm-1_per_GPa": 6.8, "kinetic_energy_and_motion": "O 98%; turns AuO₄ groups"}, {"frequency_cm-1": 243, "symmetry": "B2u", "allowed_in": "neither Raman nor infrared", "gruneisen_parameter": 1.67, "slope_cm-1_per_GPa": 4.6, "kinetic_energy_and_motion": "O 100%; bends AuO₄ groups"}, {"frequency_cm-1": 259, "symmetry": "B1u", "allowed_in": "neither Raman nor infrared", "gruneisen_parameter": 2.19, "slope_cm-1_per_GPa": 6.4, "kinetic_energy_and_motion": "O 98%; turns AuO₄ groups"}, {"frequency_cm-1": 268, "symmetry": "A2u", "allowed_in": "infrared", "gruneisen_parameter": 1.28, "slope_cm-1_per_GPa": 3.9, "kinetic_energy_and_motion": "O 86%; bends AuO₄ groups"}, {"frequency_cm-1": 312, "symmetry": "B1g", "allowed_in": "Raman", "gruneisen_parameter": 1.11, "slope_cm-1_per_GPa": 3.9, "kinetic_energy_and_motion": "O 94%; bends AuO₄ groups"}, {"frequency_cm-1": 312, "symmetry": "Eu", "allowed_in": "infrared", "gruneisen_parameter": 1.34, "slope_cm-1_per_GPa": 4.7, "kinetic_energy_and_motion": "O 98%; turns AuO₄ groups"}, {"frequency_cm-1": 314, "symmetry": "A1g", "allowed_in": "Raman", "gruneisen_parameter": 1.29, "slope_cm-1_per_GPa": 4.5, "kinetic_energy_and_motion": "O 100%; bends AuO₄ groups"}, {"frequency_cm-1": 315, "symmetry": "Eg", "allowed_in": "Raman", "gruneisen_parameter": 1.17, "slope_cm-1_per_GPa": 4.2, "kinetic_energy_and_motion": "O 97%; bends AuO₄ groups"}, {"frequency_cm-1": 325, "symmetry": "Eu", "allowed_in": "infrared", "gruneisen_parameter": 1.15, "slope_cm-1_per_GPa": 4.2, "kinetic_energy_and_motion": "O 95%; bends AuO₄ groups"}, {"frequency_cm-1": 332, "symmetry": "A1u", "allowed_in": "neither Raman nor infrared", "gruneisen_parameter": 1.21, "slope_cm-1_per_GPa": 4.5, "kinetic_energy_and_motion": "O 100%; bends AuO₄ groups"}, {"frequency_cm-1": 424, "symmetry": "B2g", "allowed_in": "Raman", "gruneisen_parameter": 1.03, "slope_cm-1_per_GPa": 4.9, "kinetic_energy_and_motion": "O 100%; bends AuO₄ groups"}, {"frequency_cm-1": 480, "symmetry": "Eg", "allowed_in": "Raman", "gruneisen_parameter": 1.03, "slope_cm-1_per_GPa": 5.5, "kinetic_energy_and_motion": "O 86%; stretches Au–O antisymmetrically"}, {"frequency_cm-1": 480, "symmetry": "Eu", "allowed_in": "infrared", "gruneisen_parameter": 0.96, "slope_cm-1_per_GPa": 5.2, "kinetic_energy_and_motion": "O 85%; stretches Au–O antisymmetrically"}, {"frequency_cm-1": 486, "symmetry": "B1g", "allowed_in": "Raman", "gruneisen_parameter": 0.98, "slope_cm-1_per_GPa": 5.4, "kinetic_energy_and_motion": "O 100%; stretches Au–O antisymmetrically"}, {"frequency_cm-1": 507, "symmetry": "A2u", "allowed_in": "infrared", "gruneisen_parameter": 0.91, "slope_cm-1_per_GPa": 5.2, "kinetic_energy_and_motion": "O 100%; stretches Au–O antisymmetrically"}, {"frequency_cm-1": 520, "symmetry": "B2u", "allowed_in": "neither Raman nor infrared", "gruneisen_parameter": 0.84, "slope_cm-1_per_GPa": 4.9, "kinetic_energy_and_motion": "O 100%; stretches Au–O symmetrically"}, {"frequency_cm-1": 558, "symmetry": "A1g", "allowed_in": "Raman", "gruneisen_parameter": 0.85, "slope_cm-1_per_GPa": 5.3, "kinetic_energy_and_motion": "O 100%; stretches Au–O symmetrically"}], "bulk_modulus_GPa": 89, "percent_change_of_axes_for_1_percent_of_volume": {"a": 0.31, "c": 0.38}}, "structure": {"cell": {"a": 8.662, "c": 7.01}, "sites": [["Ba", "2a", 0, 0, 0], ["Ba", "8h", 0.2775, 0.2775, 0], ["Au", "4d", 0, 0.5, 0.25], ["O", "16n", 0, 0.2647, 0.2352]], "relaxed_in": "r²SCAN", "starting_structure": "a calculated one, made by putting other elements into a structure from the Materials Project or the Crystallography Open Database and relaxing it with the learned potential PET-OMat"}, "ground_state": {"method": "r²SCAN", "program": "dft", "energy_above_hull_meV_per_atom": 0, "magnetic_order": "none"}, "notes_on_the_results": {"notes": ["A separate calculation of its harmonic spectrum, by frozen waves, found no imaginary mode at its own wavevectors."]}, "run_times": {"this_property": ["r²SCAN relaxation in a fixed cell, 5 runs (15 atoms, 192 k-points): from 10 s (2 steps) to 16 s (4 steps) on 16 vCPUs (AMD EPYC), summing to 62 s.", "r²SCAN DFPT Γ-point phonons with their ground state, 3 runs (15 atoms, 4×4×4 k-mesh): 37 to 78 s each on 16 vCPUs (Intel Xeon), summing to 2.6 min.", "Together these used 59 vCPU-minutes."]}}